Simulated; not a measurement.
{"formula": "CeNbO4Cl", "space_group": "C2/m", "property": "electric field gradients and quadrupole couplings", "method": {"name": "r²SCAN", "program": "dft", "known_error": "In our tests on 74 crystals, 83 quadrupole couplings of various elements lay typically 10% from the measured ones, and within 25% four times in five, though small ones can be far off."}, "notes": ["The gradients are for atoms at rest. Vzz is the tensor's principal value of largest size. A coupling is the size of eQVzz/h, for the isotope's tabulated quadrupole moment Q (Stone, IAEA, INDC(NDS)-0833, 2021). A site's number counts its element's sites in the structure's order.", "Spin–orbit coupling is left out, which can move the gradients at and beside Ce. In our tests it moved some heavy elements' by next to nothing, and Bi's in Bi₂Se₃ by over half.", "The remaining notes are on the crystal's structure and ground state.", "The gap in r²SCAN is typically 20 to 30% too narrow, by our tests."], "caution": "Some of these results are doubtful; see the notes after them.", "values": {"sites": {"Ce": {"Vzz_1e21_V_per_m2": -9.26, "asymmetry": 0.75}, "Nb": {"Vzz_1e21_V_per_m2": 8.15, "asymmetry": 0.61, "isotope": "93Nb", "quadrupole_coupling_size_MHz": 63.0, "highest_NQR_line_MHz": 10.2}, "O1": {"Vzz_1e21_V_per_m2": 1.45, "asymmetry": 0.92, "isotope": "17O", "quadrupole_coupling_size_MHz": 0.9, "highest_NQR_line_MHz": 0.241}, "O2": {"Vzz_1e21_V_per_m2": 2.05, "asymmetry": 0.22, "isotope": "17O", "quadrupole_coupling_size_MHz": 1.27, "highest_NQR_line_MHz": 0.378}, "O3": {"Vzz_1e21_V_per_m2": -2.76, "asymmetry": 0.03, "isotope": "17O", "quadrupole_coupling_size_MHz": 1.71, "highest_NQR_line_MHz": 0.513}, "Cl": {"Vzz_1e21_V_per_m2": 4.14, "asymmetry": 0.67, "Vzz_axis": "towards a neighbouring O", "isotope": "35Cl", "quadrupole_coupling_size_MHz": 8.19, "highest_NQR_line_MHz": 4.39}}}, "structure": {"cell": {"a": 10.602, "b": 7.237, "c": 6.943, "beta": 109.14}, "sites": [["Ce", "4i", 0.232, 0, 0.1248], ["Nb", "4i", 0.3671, 0, 0.7402], ["O", "4i", 0.3064, 0, 0.4625], ["O", "4i", 0.4487, 0, 0.1702], ["O", "8j", 0.2084, 0.3051, 0.1596], ["Cl", "4i", 0.0047, 0, 0.7655]], "relaxed_in": "r²SCAN", "starting_structure": "a calculated one from the Alexandria database"}, "ground_state": {"method": "r²SCAN", "program": "dft", "energy_above_hull_meV_per_atom": 60, "magnetic_order": "none"}, "notes_on_the_results": {"notes": ["By Löwdin's projections, Cl's p orbital along the axis of Vzz holds 1.73 electrons, and the two across it 1.84 each on average. These counts move charge from anions to cations, so they compare only between sites with like neighbours, and to about 0.03 electron. In our tests an imbalance of under 0.2 electron followed the gradient poorly.", "Where the asymmetry is near 1, Vzz's sign and axis say little."]}, "run_times": {"this_property": ["r²SCAN single point with electric field gradients (14 atoms, 144 k-points): 63 s on 4 vCPUs (Intel Xeon).", "r²SCAN single point (14 atoms, 144 k-points): 62 s on 4 vCPUs (Intel Xeon).", "Together these used 8.3 vCPU-minutes."]}}